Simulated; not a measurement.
{"formula": "KZnBe3F9", "space_group": "P-6c2", "property": "relaxed structure and formation energy", "method": {"name": "r²SCAN", "program": "dft", "known_error": "On oxides and halides in our tests, it missed measured formation enthalpies by 0.07 eV per atom and volumes by 1% on average. Its competing phases and elements may have used any of our builds. Put on one zero, their energies agreed within 0.13 meV per atom in nine of ten, but about one magnetic run in fifty ended in another state."}, "notes": ["A learned potential took the relaxation's first steps, and DFT finished it. No distortion of lower symmetry was looked for, except any that an order of spins or orbitals brings, so the crystal may be unstable against one.", "The hull is built from a list of measured and predicted phases of these elements, in the same method. Most of those were relaxed by a learned potential and then loosely by DFT, which in a few left the potential's cell as it was.", "A label such as F1 counts that element's sites, in the structure's order.", "The formation energy is relative to bcc K, hcp Zn, hcp Be and F₂ molecules.", "Our list of phases has no other structure of this formula, so none was compared.", "The gap of a halide in r²SCAN is typically 25 to 35% too narrow, by our tests."], "values": {"formation_energy_eV_per_atom": -3.279, "energy_above_hull_meV_per_atom": 0, "cohesive_energy_eV_per_atom": 4.82, "band_gap_eV": 7.02, "gap_is_direct": false, "least_direct_gap_eV": 7.03, "density_g_per_cm3": 2.79, "volume_Å3_per_atom": 12.85, "magnetic_order": "none", "dimensions_of_bonding": 3, "is_polar": false, "nearest_neighbours_Å": {"Be–F": 1.53, "Zn–F": 2.02, "K–F": 2.71}, "neighbours": {"K": "12 F (6 at 2.71 and 6 at 3.44 Å)", "Zn": "6 F at 2.02 Å [ZnF₆ octahedron]", "Be": "4 F (2 at 1.53, 1 at 1.57 and 1 at 1.58 Å) [BeF₄ tetrahedron]", "F1": "2 Be at 1.57 and 1.58 Å (133° apart) and 2 K at 3.44 Å", "F2": "1 Be at 1.53 Å, 1 Zn at 2.02 Å and 1 K at 2.71 Å"}, "shortest_distances_of_other_pairs_Å": {"Be–Be": 2.88, "Zn–Be": 3.31, "K–Be": 3.67, "K–Zn": 3.79}, "lowest_mixture_of_other_formulas": [{"formula": "KBe2F5", "space_group": "C2", "share_of_atoms": 0.571, "formation_energy_eV_per_atom": -3.43, "structure_is_by_analogy": true}, {"formula": "BeF2", "space_group": "P3_121", "share_of_atoms": 0.214, "formation_energy_eV_per_atom": -3.503, "structure_is_from": "the Materials Project"}, {"formula": "ZnF2", "space_group": "P4_2/mnm", "share_of_atoms": 0.214, "formation_energy_eV_per_atom": -2.591, "structure_is_from": "the Materials Project"}], "energy_above_that_mixture_meV_per_atom": -13}, "measured": ["Measured at an unlisted temperature: a = 6.583 Å and c = 9.623 Å (Bulletin de la Societe Francaise de Mineralogie et de Cristallographie 89, 425, 1966; COD 1528300). The relaxed volume is 0.4% smaller. In the measured cell, the relaxed fractional coordinates put every atom within 0.08 Å of its measured place.", "Measured: volume 12.90 Å³/atom (diffraction)."], "structure": {"cell": {"a": 6.566, "c": 9.635}, "sites": [["K", "2a", 0, 0, 0], ["Zn", "2c", "1/3", "2/3", 0], ["Be", "6k", 0.4475, 0.0555, 0.25], ["F", "6k", 0.4237, 0.2833, 0.25], ["F", "12l", 0.0822, 0.4094, 0.1182]], "relaxed_in": "r²SCAN", "before_relaxation": {"source": "a measured one from the Crystallography Open Database", "space_group": "P-6c2", "cell": {"a": 6.583, "c": 9.623}, "sites": [["K", "2a", 0, 0, 0], ["Zn", "2c", "1/3", "2/3", 0], ["Be", "6k", 0.4607, 0.0603, 0.25], ["F", "6k", 0.4327, 0.2953, 0.25], ["F", "12l", 0.0837, 0.4103, 0.119]]}}, "notes_on_the_results": {"notes": ["Through its 6 F, Zn shares corners with 6 Be. Through its 4 F, Be shares corners with 2 Zn and 2 Be (Be–F–Be 133°). That count leaves out K.", "The relaxed crystal is itself among the listed phases, one from the Materials Project, and the Materials Project or the COD lists a sample in its space group.", "No moments survive from a start with parallel spins.", "The band gap is indirect, from K to Γ. The least direct gap lies at Γ."]}, "run_times": {"relaxation_and_ground_state": ["r²SCAN single point, 2 runs (28 atoms): 31 s (48 k-points, spin-polarised) and 33 s (144 k-points) on 4 vCPUs (AMD EPYC).", "r²SCAN relaxation (28 atoms, 48 k-points, 5 steps): 10 s on 16 vCPUs (AMD EPYC).", "r²SCAN single point with band energies, 2 runs (28 atoms, 48 k-points): 10 s (bands at 19 k-points) and 16 s (bands at 49 k-points) on 16 vCPUs (AMD EPYC).", "Together these used 14 vCPU-minutes."]}}